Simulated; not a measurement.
{"formula": "P4ON6", "space_group": "Pnnm", "property": "lattice thermal conductivity", "of": {"temperature_K": 300}, "method": {"name": "harmonic phonons by finite displacements in r²SCAN", "program": "Our DFT code for the forces and phonopy 4.13 for the interpolation, with our own scripts for the force constants and sums", "known_error": "In our tests of r²SCAN, 11 of 136 crystals with a measured structure had an imaginary mode, and in 7 crystals whose lowest mode was at 20i to 73i cm⁻¹, VASP's lay within 9 cm⁻¹ of it."}, "notes": ["Wavevectors q are in the reciprocal axes of the conventional cell.", "The remaining notes are on the crystal's structure and ground state.", "The gap in r²SCAN is typically 20 to 30% too narrow, by our tests."], "caution": "Some of these results are doubtful; see the notes after them.", "structure": {"cell": {"a": 6.115, "b": 6.859, "c": 6.839}, "sites": [["P", "4e", 0, 0, 0.1859], ["P", "4g", 0.2057, 0.36, 0], ["O", "2c", 0, 0.5, 0], ["N", "4g", 0.1021, 0.137, 0], ["N", "8h", 0.1754, 0.8795, 0.2986]], "relaxed_in": "r²SCAN", "starting_structure": "a calculated one from the Materials Project"}, "values": {"conductivity_W_per_m_K": null}, "ground_state": {"method": "r²SCAN", "program": "our DFT code", "energy_above_hull_meV_per_atom": 0, "magnetic_order": "none"}, "notes_on_the_results": {"notes": ["No conductivity was calculated, since the Boltzmann equation needs every phonon to be real.", "There are imaginary modes at 3 of the 8 wavevectors that were calculated. The lowest calculated mode is 42i cm⁻¹ at q = (0, 1/2, 1/2). It has 54% of its kinetic energy on N and 41% on O. O moves furthest. So the crystal would distort at 0 K, unless zero-point motion prevents it. Heat can make such a structure stable, which harmonic phonons can't show."]}, "run_times": {"this_property": ["Our DFT code, r²SCAN single point, 23 runs (22 atoms, 32 k-points): 12 to 18 s each on 4 vCPUs (AMD EPYC), summing to 5.9 min.", "Our DFT code, r²SCAN single point, 67 runs (44 atoms, 16 k-points): 8 to 17 s each on 16 vCPUs (AMD EPYC), summing to 13 min.", "Our DFT code, r²SCAN DFPT permittivity and Born charges with their ground state (22 atoms, 36 k-points, further k-points of its own for the field's response): 12 s on 16 vCPUs (AMD EPYC).", "phonopy, phonon spectrum and thermal properties from given force constants (22 atoms): 5 s on 4 vCPUs (AMD EPYC).", "phonopy, phonon density of states from given force constants (22 atoms): 3 s on 4 vCPUs (AMD EPYC).", "Together these used 4.1 vCPU-hours."]}}